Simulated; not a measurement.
{"formula": "C10H8Br4Cu2S8", "space_group": "P2_1/c", "property": "Bader charges", "method": {"name": "r²SCAN+rVV10, with Bader's analysis of the density", "program": "our DFT code", "known_error": "In our tests on over 100 crystals, our DFT code's and VASP's mean charges of an element differed by 0.01 e in the median, and by about 0.3 e at most, in perchlorates, where our DFT code's match a calculation with all the electrons."}, "notes": ["Sites are numbered by element in the order of the structure's list, and are given only where an element's atoms differ by 0.05 e or more.", "A Bader charge is not an oxidation state: in a salt it's usually smaller, and in an alloy it also counts how the atoms share the space.", "Our own script averages the atoms' charges, and gives any maximum of the density on a bond between two like atoms of a non-metal or metalloid to those atoms.", "Electrons between the atoms, as in an electride, count as an atom's unless the density has a maximum there.", "The remaining notes are on the crystal's structure and ground state.", "r²SCAN binds monovalent Cu in halides too weakly against divalent Cu and the metal, by 0.3 to 0.5 eV for each Cu atom in our tests against measurement. So it makes the real CuCl, CuBr and CuI unstable, and halides with less Cu too stable."], "values": {"mean_charges_e": {"Cu": 0.57, "C": -0.24, "H": 0.1, "S": 0.36, "Br": -0.6}, "charges_of_unlike_sites_e": {"C1": -0.33, "C2": -0.33, "C3": -0.11, "C4": -0.1, "C5": -0.35, "S1": 0.23, "S2": 0.27, "S3": 0.46, "S4": 0.46}, "mean_basin_volumes_Å3": {"Cu": 13.8, "C": 9.6, "H": 6.0, "S": 21.9, "Br": 38.2}}, "structure": {"cell": {"a": 9.364, "b": 10.685, "c": 12.824, "beta": 128.74}, "sites": [["Cu", "4e", 0.1449, 0.0713, 0.041], ["C", "4e", 0.0673, 0.523, 0.854], ["C", "4e", 0.0874, 0.6012, 0.7783], ["C", "4e", 0.267, 0.1742, 0.8564], ["C", "4e", 0.3053, 0.0441, 0.8344], ["C", "4e", 0.4077, 0.5154, 0.9602], ["H", "4e", 0.2398, 0.2405, 0.7811], ["H", "4e", 0.3259, 0.5222, 0.4075], ["H", "4e", 0.3841, 0.2067, 0.9557], ["H", "4e", 0.4261, 0.0447, 0.8392], ["S", "4e", 0.0804, 0.1829, 0.8638], ["S", "4e", 0.129, 0.5192, 0.1694], ["S", "4e", 0.267, 0.0442, 0.4905], ["S", "4e", 0.3047, 0.6139, 0.8253], ["Br", "4e", 0.1185, 0.6493, 0.4764], ["Br", "4e", 0.4364, 0.1573, 0.2125]], "relaxed_in": "r²SCAN+rVV10", "starting_structure": "a measured one from the Crystallography Open Database"}, "ground_state": {"method": "r²SCAN+rVV10", "program": "our DFT code", "energy_above_hull_meV_per_atom": 157, "magnetic_order": "none"}, "notes_on_the_results": {"notes": ["The remaining notes are on the crystal's structure and ground state.", "The ground state's Fermi level lies about 0.5 eV below a gap of about 1.3 eV, with 4 holes between them for every 64 atoms."]}, "run_times": {"this_property": ["Our DFT code, r²SCAN+rVV10 single point with Bader charges (64 atoms, 90 k-points): 1.8 min on 16 vCPUs (AMD EPYC)."]}}